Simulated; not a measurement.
{"formula": "CaLaGaO4", "space_group": "Pnma", "property": "electronic permittivity and Born charges", "method": {"name": "HSE06 perturbation theory, with the ions held, on the structure from r²SCAN", "program": "dft", "known_error": "In our tests of HSE06 on 19 crystals without moments, the electronic permittivity was typically 2% from the measured one, and at worst 35% too low."}, "notes": ["Those differ slightly, which adds to the error of any difference between the runs, and can by itself fail a check.", "The indices and the reflectance, at normal incidence, hold well below the gap and above the vibrations, and the polarisability is by Clausius and Mossotti's relation. A single permittivity is a mean over directions, and the single index and the reflectance follow from the mean electronic permittivity. The principal indices are listed lowest first, and the birefringence is their spread.", "Tensors have x along a and y in the plane of a and b, and a Born tensor is that of the atom at its site's listed position, with a row for each direction of the field. An element's sites are numbered in the structure's order.", "The structure's stability wasn't tested in HSE06.", "The remaining notes are on the crystal's structure and ground state.", "A measured crystal that otherwise matches it is reported with a distortion to a lower symmetry, which the calculated one lacks.", "The gap in r²SCAN is typically 20 to 30% too narrow, by our tests."], "caution": "Some of these results are doubtful; see the notes after them.", "structure": {"cell": {"a": 11.805, "b": 6.864, "c": 5.343}, "sites": [["Ca", "4a", 0, 0, 0], ["La", "4c", 0.2201, 0.25, 0.4874], ["Ga", "4c", 0.4107, 0.25, 0.9315], ["O", "4c", 0.0521, 0.25, 0.7263], ["O", "4c", 0.4098, 0.25, 0.271], ["O", "8d", 0.1611, 0.54, 0.2704]], "relaxed_in": "r²SCAN", "starting_structure": "a measured one from the Crystallography Open Database"}, "values": {"electronic_permittivity": 3.3, "refractive_index": 1.82, "principal_refractive_indices": [1.808, 1.817, 1.823], "birefringence": 0.015, "reflectance_below_the_gap": 0.084, "electronic_polarisability_Å3_per_formula_unit": 11.2, "electronic_permittivity_tensor": [[3.32, 0, 0], [0, 3.3, 0], [0, 0, 3.27]], "born_charges_e": [{"site": "Ca", "mean": 2.33, "tensor": [[2.15, -0.34, 0.04], [-0.29, 2.36, -0.21], [0.03, -0.2, 2.47]]}, {"site": "La", "mean": 4.02, "tensor": [[4.37, 0, -0.04], [0, 4.16, 0], [0.04, 0, 3.52]]}, {"site": "Ga", "mean": 2.61, "tensor": [[2.55, 0, -0.05], [0, 2.52, 0], [0.05, 0, 2.75]]}, {"site": "O1", "mean": -2.24, "tensor": [[-2.93, 0, 0.34], [0, -1.74, 0], [0.34, 0, -2.05]]}, {"site": "O2", "mean": -2.13, "tensor": [[-2.11, 0, 0.17], [0, -1.71, 0], [0.22, 0, -2.56]]}, {"site": "O3", "mean": -2.29, "tensor": [[-2.02, 0.24, 0.14], [0.25, -2.79, 0.43], [0.13, 0.43, -2.06]]}]}, "ground_state": {"method": "r²SCAN", "program": "dft", "energy_above_hull_meV_per_atom": 0, "magnetic_order": "none"}, "notes_on_the_results": {"notes": ["The field's k-mesh was a little too coarse. So HSE06's response is corrected by two thirds of the change that r²SCAN shows from that mesh to a converged one, since HSE06's electronic permittivity changed by about that share in our tests. Uncorrected, the mean electronic permittivity is 3.28.", "The remaining notes are on the crystal's structure and ground state.", "The crystal's relaxation began in space group Pna2_1 with 28 atoms in the primitive cell, and ended within 0.03 Å of the higher symmetry of space group Pnma.", "Learned potentials relaxed some other structures of this formula and put them higher, and DFT didn't calculate them, so one may still be lower."]}, "run_times": {"this_property": ["HSE06 single point (28 atoms, 8 k-points): 38 s on 16 vCPUs (AMD EPYC).", "HSE06 DFPT permittivity and Born charges with their ground state (28 atoms, 8 k-points): 18 min on 16 vCPUs (AMD EPYC).", "r²SCAN DFPT permittivity and Born charges with their ground state (28 atoms, 8 k-points): 1.7 min on 16 vCPUs (AMD EPYC).", "r²SCAN DFPT permittivity and Born charges with their ground state (28 atoms, 24 k-points, further k-points of its own for the field's response): 33 s on 16 vCPUs (AMD EPYC).", "Together these used 5.6 vCPU-hours."]}}